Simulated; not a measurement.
{"formula": "Mn2RuSn", "space_group": "I-4m2", "property": "surface energy and work function", "of": {"face": "(1 0 1)", "terminations": ["Mn, with Ru at 0.89 Å beneath it as cut", "Mn, with Sn at 0.89 Å beneath it as cut"]}, "method": {"name": "r²SCAN on a slab", "program": "dft", "known_error": "In our r²SCAN tests on four faces of Fe and Ni, work functions were 0.25 to 1.0 eV too low, and Fe's mean surface energy matched measurement; other magnets' are untested."}, "notes": ["The slab was started in the crystal's magnetic order, and no other was tried at the face.", "The surface stress is rough: in our test on one face of a metal, it went from 0.8 to 1.9 N/m with the mesh and the thickness.", "The moments are sizes, for each element's outermost atoms, however deep those lie. Each is within a sphere whose radius is about 0.4 of its atom's shortest bond, so a change in that bond at the face changes the value by that alone.", "The slab's two sides differ, so its energy and stress are their means, and any pair of numbers is in the order of the terminations.", "The slab is bare and stoichiometric. A learned potential (PET-OMat) chose its cut and starting positions, from which r²SCAN relaxed it, with its middle held. A reconstruction may have been missed, and no other thickness was tried.", "The values leave out spin–orbit coupling.", "The remaining notes are on the crystal's structure and ground state.", "r²SCAN can give a metal moments that are too large, or that the real one lacks, and can choose the wrong order.", "r²SCAN's large moments on Mn made several metals' volumes over 5% too large in our tests."], "caution": "The crystal's structure or ground state is in some doubt; see the notes after the results.", "structure": {"cell": {"a": 3.977, "c": 7.804}, "sites": [["Mn", "2a", 0, 0, 0], ["Mn", "2c", 0, 0.5, 0.25], ["Ru", "2b", 0, 0, 0.5], ["Sn", "2d", 0, 0.5, 0.75]], "relaxed_in": "r²SCAN", "starting_structure": "a calculated one from the Materials Project", "slab": {"atoms": 64, "thickness_A": 14.2, "surface_cell": {"a": 7.95, "b": 9.62, "gamma": 65.6}}}, "values": {"mean_surface_energy_J_per_m2": 1.63, "work_function_eV": [3.68, 3.42], "mean_tensile_surface_stress_averaged_over_directions_N_per_m": -0.4, "outer_atoms_move_out_from_slab_middle_A": [{"Mn": 0.01}, {"Mn": -0.26}], "moment_within_spheres_of_topmost_atoms_μB": [{"Mn": 4.11}, {"Mn": 3.99}], "their_moment_within_spheres_in_the_crystal_μB": [{"Mn": 3.8}, {"Mn": 3.78}]}, "ground_state": {"method": "r²SCAN", "program": "dft", "energy_above_hull_meV_per_atom": 0, "magnetic_order": "ferrimagnetic"}, "notes_on_the_results": {"notes": ["The cut breaks 17.2 Mn–Mn (2.79 Å), 17.2 Mn–Ru (2.79 to 2.81 Å), 17.2 Mn–Sn (2.79 to 2.81 Å) and 5.7 Ru–Sn (2.79 Å) bonds per nm², for the two new faces together.", "Another cut of this face gives 1.58 J/m², as the mean of its two sides.", "The remaining notes are on the crystal's structure and ground state.", "The crystal's relaxation began in space group F-43m with 4 atoms in the primitive cell, and didn't keep that symmetry.", "Its opposed Mn moments are equal, as in an antiferromagnet, and it counts as ferrimagnetic only because no symmetry relates their sites.", "Against the structure on which the magnetic orders were first compared, the lowest one's relaxation strains the crystal by up to 21.2%."]}, "run_times": {"this_property": ["The learned potential PET-OMat, first guess at the structure, which DFT may not use (16 atoms): 9 s on 4 vCPUs (AMD EPYC).", "The learned potential PET-OMat, screening and relaxations of candidate slabs, 3 runs (at most 96 atoms): from 52 s (1 face) to 2.6 min (11 faces) on 16 vCPUs (AMD EPYC), summing to 4.5 min.", "r²SCAN relaxation in a fixed cell, 5 runs (spin-polarised, cell with vacuum): from 85 s (32 atoms, 49 k-points, 4 steps) to 11 min (64 atoms, 20 k-points, 6 steps) on 16 vCPUs (AMD EPYC), summing to 28 min.", "r²SCAN single point, 9 runs (spin-polarised): from 47 s (16 atoms, 900 k-points) to 6.0 min (64 atoms, 42 k-points, cell with vacuum) on 16 vCPUs (AMD EPYC), summing to 23 min.", "Together these used 15 vCPU-hours.", "These runs were for 5 cuts of its faces together."]}}